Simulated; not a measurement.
{"formula": "Rb4CaBr6", "space_group": "R-3c", "property": "band gap", "method": {"name": "HSE06, without phonons or spin–orbit coupling, but for the values that name the coupling", "program": "dft", "known_error": "In our tests on ten ionic halides to which it gave 4 to 6 eV, HSE06 was 1.1 to 2.6 eV narrower than the measured band gap."}, "notes": ["The change that spin–orbit coupling makes to the gap is from HSE06 made self-consistent with it."], "structure": {"cell": {"a": 13.056, "c": 16.322}, "sites": [["Rb", "6a", 0, 0, 0.25], ["Rb", "18e", 0.3762, 0, 0.25], ["Ca", "6b", 0, 0, 0], ["Br", "36f", 0.0306, 0.1936, 0.3975]], "relaxed_in": "r²SCAN+rVV10", "starting_structure": "a calculated one from the Materials Cloud three-dimensional crystals database, as copied in the data set Massive Atomic Diversity"}, "values": {"band_gap_eV": 5.54, "gap_type": "direct", "valence_top_at": "Γ", "conduction_bottom_at": "Γ", "least_direct_gap_eV": 5.54, "band_gap_with_spin_orbit_eV": 5.37, "least_direct_gap_with_spin_orbit_eV": 5.37}, "ground_state": {"method": "r²SCAN+rVV10", "program": "dft", "energy_above_hull_meV_per_atom": 0, "band_gap_eV": 4.91, "magnetic_order": "none"}, "run_times": {"this_property": ["HSE06 single point with band energies (22 atoms, 2×2×2 k-mesh, bands at 1 k-point): 16 s on 32 vCPUs (AMD EPYC).", "HSE06 single point with band energies (22 atoms, 4 k-points, bands at 3 k-points): 28 s on 16 vCPUs (AMD EPYC).", "r²SCAN+SOC single point with band energies (22 atoms, 3×3×3 k-mesh, with a search for the band edges over many further k-points): 23 s on 16 vCPUs (AMD EPYC).", "HSE06+SOC single point (22 atoms, 4 k-points): 34 s on 16 vCPUs (AMD EPYC).", "r²SCAN single point, 2 runs (22 atoms): 14 s (3×3×3 k-mesh) and 28 s (54 k-points) on 4 vCPUs (AMD EPYC).", "r²SCAN single point with band energies, 2 runs (22 atoms, 3×3×3 k-mesh): 11 s (bands at 12 k-points) and 18 s (bands at 24 k-points) on 16 vCPUs (AMD EPYC).", "Together these used 42 vCPU-minutes."]}}